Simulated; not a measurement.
{"reaction": "[Pb(C₂H₇O₇P₂)(H₂O)₄]⁺ ⇌ [Pb(C₂H₆O₇P₂)(H₂O)₃] + H₂O + H⁺", "what": "Loss of a proton from Pb(II) with 1 × 1-hydroxyethane-1,1-diphosphonate, at a net charge of +1", "ligand": {"name": "1-hydroxyethane-1,1-diphosphonate", "as_a_neutral_molecule": "C₂H₈O₇P₂", "SMILES_without_its_movable_protons,_and_with_its_donors_numbered": "[O-:1]P([O-:2])(=[O:3])C(C)([O-:7])P([O-:4])([O-:5])=[O:6]"}, "about": "An equilibrium in water at 25 °C and infinite dilution, of the sort that decides what wet etches, cleans and polishes dissolve and keep in solution. A complex here has one central atom, and is given in its lowest form found, with whatever number of bound waters that has. Ions and ligands are crossed to fill series, so many of these species would really precipitate, polymerise or react further, or form too slowly to be seen, and none of that is considered.", "series": ["Loss of a proton from M(II) with 1 × 1-hydroxyethane-1,1-diphosphonate, at a net charge of +1", "Loss of a proton from Pb(II) with 1 × L, at a net charge of +1", "Loss of a proton from Pb(II) with n × 1-hydroxyethane-1,1-diphosphonate, at a net charge of +3 − 2n", "Loss of a proton from Pb(II) with 1 × 1-hydroxyethane-1,1-diphosphonate, at a net charge of q"], "method": {"solvent": "There are two models of the water, both inside a continuum. The fuller one gives each solute 12 explicit outer waters, beyond any that are bound to its centre. The other has no outer waters. The continuum has no hydrogen bonds, and hydrates small or highly charged ions too weakly, so without outer waters a reaction that neutralises charge is often too favourable by many powers of ten.", "structures": "The learned potential OrbMol-v2, with a cheap continuum and corrections from DFT, searched the number of bound waters, the donors, the protons' places, the shape and the conformation. The lowest forms were then relaxed in B3LYP-D4 by PySCF, in C-PCM water with SMD's radii, with def2-SVP on H to F, def2-TZVP on heavier atoms (less the main groups' f functions), and diffuse functions on N, chalcogens and halogens. They were ranked by their free energy in ωB97M-V, the main method, less 8 kJ/mol for each bound water, which is our estimate of its gain from outer waters. The lowest was given outer waters, as were any close second and any likely form with one or two more bound waters, which may last only among outer ones. The lowest of those was then taken, by that method and the potential's vibrations, or by DFT's own where those were in doubt. It's used in every method. The model with no outer waters uses the form from which that cluster was begun, which needn't be its own lowest. Except under its clusters, a species is described below as it is with no outer waters.", "outer_waters": "The learned potential searched about 250 arrangements of the outer waters on that form, and B3LYP-D4 relaxed the whole of the likeliest cluster in which the solute keeps its protons and ligands. Its vibrations are from one-sided differences of DFT's forces, less the potential's estimate of their anharmonic error. A solute X has the chemical potential of X(H₂O)₁₂, less that of (H₂O)₁₂ at a twelfth of the liquid's concentration. One minimum so stands for the liquid's many arrangements. Bound waters may come off as it relaxes, which leaves more than 12 outer ones, and those further ones are subtracted at water's own chemical potential. The solute's conformation isn't searched again among the waters, so it may keep an inner hydrogen bond that they would really open. A free ligand, or an ion with only water's ligands, usually has the mean of two or three independent searches. Any CCSD(T) value with outer waters is ωB97M-V's, plus what CCSD(T) changes in the reaction without them, in which each proton is for this counted as H₃O⁺ less H₂O. There is none if a species has another form among the waters.", "free_energies": "All methods share the terms for nuclear motion: a rigid rotor with B3LYP-D4's unscaled harmonic vibrations, from differences of its forces, with Grimme's free-rotor entropy for modes under about 100 cm⁻¹. Small imaginary wavenumbers, which waters' nearly free turns often give, count as real. The terms include the spin's multiplicity and the symmetry number, which for a complex and its clusters is that of its donors on the nearest ideal polyhedron, halved if it's chiral and its ligand isn't. A linear complex has the whole molecule's, if that is larger. Other forms, conformers and orbital degeneracy aren't counted. Solutes are at 1 mol/L, and water is the pure liquid.", "energies": "Final energies are single points by PySCF, in the def2-TZVPD basis with density fitting, in SMD's continuum of water at 25 °C, with SMD18's radii for Br and I and at least 2 Å for each metal. Elements past Kr have def2's scalar-relativistic core potentials, and there is no other relativity, no spin–orbit coupling and no counterpoise correction. The second continuum is C-PCM, with 1.2 times the van der Waals radii (1.32 Å for H, and at least 2.4 Å for metals) and no surface tensions. The values in a vacuum are on the same structures. There most ions with two or more negative charges don't bind their last electrons, which only the basis holds in.", "water": "With outer waters, a water molecule's chemical potential is the step from (H₂O)₁₂ to (H₂O)₁₃, by the means of about 16 searches of each. Without them, it's that of one molecule in the continuum, at 55.34 mol/L.", "protons": "With outer waters, the proton's chemical potential is calculated, as the step from (H₂O)₁₂ to H⁺(H₂O)₁₂. Without them it isn't calculated: its hydration free energy is −1112.5 kJ/mol, which Tissandier and colleagues derived from measurements (as given by Kelly, Cramer and Truhlar, J. Phys. Chem. B 111, 408).", "properties": "Charges, spins and Wiberg's bond orders are of ωB97M-V's orbitals in SMD, in intrinsic atomic orbitals that are built on the free atoms' Hartree–Fock orbitals. The frontier levels are that calculation's too, where the lowest empty one is often a diffuse state, and the dipole is about the centre of mass.", "tests": "Of 464 species that were searched again with twice the starts, 13 came out over 14 kJ/mol lower with outer waters, which is 2.5 powers of ten in a constant, and 13 as much higher. The largest fall was 25 kJ/mol. Of 925 searches of outer waters on ions that had several, 1 ended over 25 kJ/mol above their middle one, or the lower of two. Such a stray is left out, but wouldn't be noticed in a complex with a ligand, which nearly always has only one. In 189 reactions with no outer waters, ωB97M-V/def2-QZVPPD was 2.9 kJ/mol from the main method on average (4.2% of their free energies' mean size). In 189 reactions with no outer waters, ωB97M-V by Psi4 was 0.9 kJ/mol from the main method on average (1.3% of their free energies' mean size).", "runs": "The runs below include those on rival forms, whose warnings needn't apply to the forms that are used."}, "results": [{"model": "with 12 outer waters", "equation": "[Pb(C₂H₇O₇P₂)(H₂O)₄]⁺ ⇌ [Pb(C₂H₆O₇P₂)(H₂O)₃] + H₂O + H⁺", "known_error": "Against 183 pKa values of complexes and oxoacids that were measured, or follow from measured constants, ωB97M-V's values with 12 outer waters were 1.6 powers of ten off on average (26% of their mean size), with a mean error of −0.3. The other methods' average misses were: PBE0-D3(BJ) 2.2, r²SCAN-D4 2.6, CCSD(T) 2.1 (on 81). Between like-charged cases that differ only in the ion or the ligand, the 1548 changes were off by 55% of their measured mean size, and 90% of the 1221 of a power of ten or more had the right sign. Within one oxidation state, the 563 changes were off by 80% of their measured mean size, and 85% of the 362 of a power of ten or more had the right sign. The check of ωB97M-V, whose marks were 2 powers of ten, 50% and 85%, was missed. For the 50 with this case's charges, the mean error was −0.1, with a standard deviation of 2.5. For the 4 with this ion, the mean error was −1.1. For the 4 with this ligand, the mean error was +0.4.", "scatter": "Independent searches of one solute's outer waters scatter by about 6 kJ/mol, which here is a standard deviation of about 1.4 in the value.", "pKa": {"ωB97M-V": 1.5, "PBE0-D3(BJ)": -1.1, "r²SCAN-D4": 0.3}, "agreement": "The 3 methods differ in sign, and span 2.6, or 173% of ωB97M-V's value. They share the structures and the model of the water, whose errors aren't in that spread."}, {"model": "with no outer waters", "equation": "[Pb(C₂H₇O₇P₂)(H₂O)₄]⁺ ⇌ [Pb(C₂H₆O₇P₂)(H₂O)₃] + H₂O + H⁺", "known_error": "Against 184 pKa values of complexes and oxoacids that were measured, or follow from measured constants, ωB97M-V's values with no outer waters were 3.7 powers of ten off on average (61% of their mean size), with a mean error of −1.6. The other methods' average misses were: PBE0-D3(BJ) 3.7, r²SCAN-D4 3.6, LC-ωPBE-D3(BJ) 3.8, CCSD(T) 4.3 (on 98). Between like-charged cases that differ only in the ion or the ligand, the 1583 changes were off by 91% of their measured mean size, and 87% of the 1256 of a power of ten or more had the right sign. Within one oxidation state, the 564 changes were off by 118% of their measured mean size, and 85% of the 363 of a power of ten or more had the right sign. The check of ωB97M-V, whose marks were 2 powers of ten, 50% and 85%, was missed. For the 50 with this case's charges, the mean error was −2.6, with a standard deviation of 3.1. For the 4 with this ion, the mean error was −1.7. For the 4 with this ligand, the mean error was +0.4.", "pKa": {"ωB97M-V": -4.2, "PBE0-D3(BJ)": -1.9, "r²SCAN-D4": -2.8, "LC-ωPBE-D3(BJ)": -2.0}, "agreement": "The 4 methods agree in sign, and span 2.3, or 55% of ωB97M-V's value. They share the structures and the model of the water, whose errors aren't in that spread.", "in_another_continuum": {"ωB97M-V in C-PCM": -3.3}}], "free_energy's_parts_kJ_per_mol": {"ωB97M-V energy in a vacuum": 1022.0, "ωB97M-V SMD solvation": 141.8, "the protons' cited hydration": -1112.5, "B3LYP-D4 nuclear motion, with spin and symmetry": -75.2, "total with no outer waters": -24.0, "ωB97M-V change to the model with outer waters": 32.6, "total with 12 outer waters": 8.6}, "species": [{"species": "[Pb(C₂H₇O₇P₂)(H₂O)₄]⁺", "spin": "singlet", "coordination_number": 6, "shape": "distorted pentagonal pyramidal", "bonds_to_the_centre": [{"donor": "phosphoryl O of C₂H₇O₇P₂", "B3LYP-D4_lengths_Å": [2.38, 2.648], "ωB97M-V_bond_orders": [0.34, 0.19]}, {"donor": "H₂O", "B3LYP-D4_lengths_Å": [2.66, 2.687, 2.691, 2.774], "ωB97M-V_bond_orders": [0.18, 0.17, 0.17, 0.15]}], "ωB97M-V_charges_e": {"Pb": 1.3, "C₂H₇O₇P₂": -0.55, "H₂O, on average": 0.06}, "the_ligands'_movable_protons_are_on": {"phosphoryl O": 3, "alcohol O": 1}, "most_positive_proton": {"on": "O", "ωB97M-V_charge_e": 0.449, "B3LYP-D4_bond_length_Å": 0.974}, "ωB97M-V_levels_eV": {"highest filled": -10.331, "lowest empty": 0.576}, "ωB97M-V_dipole_D": 11.84, "ωB97M-V_SMD_solvation_energy_kJ_per_mol": -356.9, "B3LYP-D4_zero_point_energy_kJ_per_mol": 563.5, "symmetry_number": 1, "searched": {"relaxations by the learned potential": 308, "constitutions ranked by DFT": 32, "forms that DFT began to relax": 9}, "other_forms": [{"form": "[Pb(C₂H₇O₇P₂)(H₂O)₂]⁺", "spin": "singlet", "shape": "seesaw", "donors": {"phosphoryl O of C₂H₇O₇P₂": 2, "H₂O": 2}, "the_ligands'_movable_protons_are_on": {"phosphoryl O": 3, "alcohol O": 1}, "free_energy_above_it_with_no_outer_waters_kJ_per_mol": {"ωB97M-V": -10.6, "PBE0-D3(BJ)": -10.7, "r²SCAN-D4": -3.9, "LC-ωPBE-D3(BJ)": -16.8}}, {"form": "[Pb(C₂H₇O₇P₂)(H₂O)]⁺", "spin": "singlet", "shape": "trigonal pyramidal", "donors": {"phosphoryl O of C₂H₇O₇P₂": 2, "H₂O": 1}, "the_ligands'_movable_protons_are_on": {"phosphoryl O": 3, "alcohol O": 1}, "free_energy_above_it_with_no_outer_waters_kJ_per_mol": {"ωB97M-V": -15.5, "PBE0-D3(BJ)": -17.0, "r²SCAN-D4": -6.9, "LC-ωPBE-D3(BJ)": -25.0}}], "B3LYP-D4_harmonic_wavenumbers_cm⁻¹": "35 48 50 63 67 75 84 88 98 105 127 137 147 161 166 176 184 199 211 218 220 221 224 241 256 258 275 290 298 315 324 346 349 359 368 380 402 424 425 430 453 484 503 507 529 540 624 696 742 762 782 862 879 890 936 965 999 1049 1090 1106 1120 1136 1186 1201 1319 1385 1436 1443 1561 1563 1590 1594 3048 3137 3155 3279 3460 3482 3683 3708 3737 3738 3744 3812 3815 3817 3819", "B3LYP-D4_atoms_Å": "Pb 0.000 0.000 0.000; O -1.733 1.153 -1.153; P -1.845 1.484 -2.624; O -0.712 2.245 -3.256; O -3.187 2.306 -2.882; C -2.003 -0.104 -3.576; C -2.621 0.130 -4.956; O -2.796 -1.002 -2.795; P -0.290 -0.791 -3.718; O 0.280 -1.118 -2.384; O 0.516 0.254 -4.581; O -0.316 -2.019 -4.715; H -2.657 -0.817 -5.516; H -3.644 0.512 -4.837; H -2.037 0.857 -5.536; O -1.995 -1.786 -0.264; O 1.376 1.933 -1.437; O 0.207 2.464 1.053; O -1.939 0.150 1.816; H 0.714 2.486 1.880; H 2.167 1.581 -1.870; H -2.297 -1.580 -1.179; H -2.396 -0.650 1.501; H -3.128 -1.718 -3.362; H -3.956 2.019 -2.358; H -1.648 -2.690 -0.303; H -0.484 -2.885 -4.304; H 0.831 2.752 0.362; H -1.642 -0.063 2.715; H 0.290 1.175 -4.273; H 0.743 2.136 -2.163", "forms_compared_with_outer_waters": {"about": "Each is from its own search, and as DFT left it. Their free energies are by ωB97M-V and the learned potential's vibrations, and are unsure by about 10 kJ/mol. ", "forms": [{"form": "[Pb(C₂H₇O₇P₂)(H₂O)₄]⁺", "spin": "singlet", "shape": "pentagonal pyramidal", "donors": {"phosphoryl O of C₂H₇O₇P₂": 2, "H₂O": 4}, "the_ligands'_movable_protons_are_on": {"phosphoryl O": 3, "alcohol O": 1}, "free_energy_kJ_per_mol": 0}, {"form": "[Pb(C₂H₇O₇P₂)(H₂O)₂]⁺", "spin": "singlet", "shape": "seesaw", "donors": {"phosphoryl O of C₂H₇O₇P₂": 2, "H₂O": 2}, "the_ligands'_movable_protons_are_on": {"phosphoryl O": 3, "alcohol O": 1}, "free_energy_kJ_per_mol": 19}]}, "its_clusters_with_outer_waters": [{"hydrogen_bonds_given_to_the_outer_waters": 10, "hydrogen_bonds_taken_from_them": 9, "ωB97M-V_charge_on_them_e": 0.33, "B3LYP-D4_bonds_to_the_centre_Å": {"phosphoryl O of C₂H₇O₇P₂": [2.318, 2.796], "H₂O": [2.609, 2.622, 2.734, 2.801]}, "ωB97M-V_chemical_potential_less_that_with_no_outer_waters_kJ_per_mol": -37.3}], "the_first_cluster's_B3LYP-D4_atoms_Å": "Pb 0.000 0.000 0.000; O -1.844 1.073 -0.905; P -2.163 1.534 -2.316; O -1.161 2.442 -2.969; O -3.567 2.272 -2.279; C -2.448 0.008 -3.342; C -3.251 0.342 -4.605; O -3.174 -0.894 -2.493; P -0.833 -0.792 -3.799; O 0.196 -0.636 -2.716; O -0.392 -0.231 -5.186; O -1.172 -2.289 -4.124; H -3.328 -0.535 -5.262; H -4.263 0.654 -4.315; H -2.777 1.157 -5.168; O -1.664 -2.105 -0.526; O 1.153 2.144 -1.386; O -0.062 2.195 1.431; O -1.759 -0.279 1.907; H -0.284 2.065 2.380; H 1.777 1.747 -2.033; H -2.293 -1.662 -1.142; H -1.860 -1.228 2.157; H -3.543 -1.645 -3.031; H -4.269 1.732 -1.785; H -1.249 -2.809 -1.070; H -0.921 -2.971 -3.405; H 0.778 2.710 1.375; H -1.542 0.231 2.721; H 0.004 0.733 -5.181; H 0.373 2.401 -1.927; O 2.472 0.810 -3.388; H 3.335 0.371 -3.410; H 1.804 0.110 -3.224; O 1.897 -2.684 -1.946; H 1.374 -1.892 -2.210; H 2.134 -2.529 -1.019; O 0.574 2.102 -5.010; H 1.410 1.863 -4.556; H -0.036 2.368 -4.277; O -4.350 0.559 1.537; H -4.894 -0.041 2.071; H -3.427 0.208 1.614; O -1.305 1.634 3.804; H -1.144 1.668 4.758; H -2.143 2.141 3.630; O -3.543 2.894 2.910; H -3.101 3.354 2.157; H -3.958 2.111 2.485; O 2.135 3.626 0.662; H 3.012 3.287 0.895; H 1.892 3.165 -0.179; O -0.459 -3.916 -2.257; H -0.519 -4.876 -2.374; H 0.496 -3.686 -2.106; O -5.185 0.593 -1.082; H -4.698 -0.142 -1.507; H -4.905 0.561 -0.133; O -4.035 -2.972 -3.994; H -4.220 -3.775 -3.482; H -3.141 -3.106 -4.355; O -2.121 3.919 0.744; H -1.369 3.296 0.891; H -2.577 3.572 -0.037; O -2.254 -2.957 1.986; H -1.545 -3.556 2.266; H -2.093 -2.796 1.023"}, {"species": "[Pb(C₂H₆O₇P₂)(H₂O)₃]", "spin": "singlet", "coordination_number": 5, "shape": "irregular, and nearest to square pyramidal", "opposite_each_other": ["H₂O and H₂O"], "bonds_to_the_centre": [{"donor": "phosphoryl O of C₂H₆O₇P₂", "B3LYP-D4_lengths_Å": [2.44, 2.497], "ωB97M-V_bond_orders": [0.3, 0.28]}, {"donor": "H₂O", "B3LYP-D4_lengths_Å": [2.617, 2.64, 2.726], "ωB97M-V_bond_orders": [0.22, 0.21, 0.16]}], "ωB97M-V_charges_e": {"Pb": 1.32, "C₂H₆O₇P₂": -1.44, "H₂O, on average": 0.04}, "the_ligands'_movable_protons_are_on": {"phosphoryl O": 2, "alcohol O": 1}, "most_positive_proton": {"on": "O", "ωB97M-V_charge_e": 0.433, "B3LYP-D4_bond_length_Å": 0.973}, "ωB97M-V_levels_eV": {"highest filled": -9.765, "lowest empty": 0.68}, "ωB97M-V_dipole_D": 9.75, "ωB97M-V_SMD_solvation_energy_kJ_per_mol": -184.3, "B3LYP-D4_zero_point_energy_kJ_per_mol": 471.4, "symmetry_number": 1, "searched": {"relaxations by the learned potential": 308, "constitutions ranked by DFT": 32, "forms that DFT began to relax": 9}, "other_forms": [{"form": "[Pb(C₂H₆O₇P₂)(H₂O)₂]", "spin": "singlet", "shape": "seesaw", "donors": {"phosphoryl O of C₂H₆O₇P₂": 2, "H₂O": 2}, "the_ligands'_movable_protons_are_on": {"phosphoryl O": 2, "alcohol O": 1}, "free_energy_above_it_with_no_outer_waters_kJ_per_mol": {"ωB97M-V": -7.2, "PBE0-D3(BJ)": -3.5, "r²SCAN-D4": -1.7, "LC-ωPBE-D3(BJ)": -10.6}}, {"form": "[Pb(C₂H₆O₇P₂)(H₂O)]", "spin": "singlet", "shape": "trigonal pyramidal", "donors": {"phosphoryl O of C₂H₆O₇P₂": 2, "H₂O": 1}, "the_ligands'_movable_protons_are_on": {"phosphoryl O": 2, "alcohol O": 1}, "free_energy_above_it_with_no_outer_waters_kJ_per_mol": {"ωB97M-V": -11.0, "PBE0-D3(BJ)": -10.3, "r²SCAN-D4": -3.2, "LC-ωPBE-D3(BJ)": -18.5}}], "B3LYP-D4_harmonic_wavenumbers_cm⁻¹": "19 37 51 61 67 97 100 109 122 137 148 165 170 192 199 215 228 235 240 245 267 290 304 308 315 340 342 345 359 386 400 439 455 461 466 481 498 517 536 575 622 788 832 840 877 894 924 978 980 1025 1052 1081 1115 1132 1155 1163 1334 1386 1432 1448 1574 1590 1593 3044 3129 3151 3236 3298 3651 3665 3734 3750 3804 3805 3809", "B3LYP-D4_atoms_Å": "Pb 0.000 0.000 0.000; O -1.070 -0.935 -2.053; P -2.459 -1.531 -2.055; O -3.539 -0.805 -1.296; O -2.844 -1.668 -3.609; C -2.413 -3.253 -1.349; C -2.261 -4.336 -2.414; O -3.642 -3.476 -0.638; P -1.035 -3.368 -0.110; O -1.029 -2.091 0.723; O -1.482 -4.596 0.827; O 0.267 -3.759 -0.741; H -3.135 -4.325 -3.082; H -1.356 -4.174 -3.013; H -2.194 -5.327 -1.941; O 0.680 -0.857 2.497; O 1.908 -1.651 -0.692; O -2.459 0.653 0.706; H 2.215 -1.438 -1.587; H 0.172 -1.663 2.278; H -2.972 0.177 0.000; H -4.004 -2.604 -0.394; H -2.378 -4.501 1.196; H 1.399 -2.503 -0.778; H 1.608 -1.140 2.513; H -3.764 -1.936 -3.775; H -2.606 1.597 0.539", "forms_compared_with_outer_waters": {"about": "Each is from its own search, and as DFT left it. Their free energies are by ωB97M-V and the learned potential's vibrations, and are unsure by about 10 kJ/mol. ", "forms": [{"form": "[Pb(C₂H₆O₇P₂)(H₂O)₃]", "spin": "singlet", "shape": "square pyramidal", "donors": {"phosphoryl O of C₂H₆O₇P₂": 2, "H₂O": 3}, "the_ligands'_movable_protons_are_on": {"phosphoryl O": 2, "alcohol O": 1}, "free_energy_kJ_per_mol": 0}, {"form": "[Pb(C₂H₆O₇P₂)(H₂O)₂]", "spin": "singlet", "shape": "seesaw", "donors": {"phosphoryl O of C₂H₆O₇P₂": 2, "H₂O": 2}, "the_ligands'_movable_protons_are_on": {"phosphoryl O": 2, "alcohol O": 1}, "free_energy_kJ_per_mol": 6}, {"form": "[Pb(C₂H₆O₇P₂)(H₂O)₄]", "spin": "singlet", "shape": "octahedral", "donors": {"phosphoryl O of C₂H₆O₇P₂": 2, "H₂O": 4}, "the_ligands'_movable_protons_are_on": {"phosphoryl O": 2, "alcohol O": 1}, "free_energy_kJ_per_mol": 10}]}, "its_clusters_with_outer_waters": [{"hydrogen_bonds_given_to_the_outer_waters": 5, "hydrogen_bonds_taken_from_them": 7, "ωB97M-V_charge_on_them_e": 0.0, "B3LYP-D4_bonds_to_the_centre_Å": {"phosphoryl O of C₂H₆O₇P₂": [2.4, 2.557], "H₂O": [2.601, 2.642, 2.68]}, "ωB97M-V_chemical_potential_less_that_with_no_outer_waters_kJ_per_mol": -20.8}], "the_first_cluster's_B3LYP-D4_atoms_Å": "Pb 0.000 0.000 0.000; O -1.098 -1.213 -1.965; P -2.396 -1.995 -1.871; O -3.507 -1.273 -1.126; O -2.876 -2.436 -3.314; C -2.136 -3.591 -0.948; C -2.122 -4.828 -1.844; O -3.204 -3.730 0.003; P -0.565 -3.487 0.024; O -0.594 -2.177 0.817; O -0.632 -4.702 1.036; O 0.637 -3.683 -0.860; H -3.080 -4.919 -2.374; H -1.314 -4.773 -2.583; H -1.974 -5.727 -1.228; O 0.688 0.153 2.546; O 2.114 -1.428 -0.505; O -2.554 0.423 0.694; H 2.541 -1.054 -1.318; H 0.092 -0.464 3.024; H -2.994 -0.183 0.035; H -3.627 -2.857 0.105; H -1.212 -4.597 1.862; H 1.716 -2.302 -0.741; H 1.559 -0.317 2.502; H -3.228 -1.675 -3.903; H -2.789 1.323 0.418; O -1.989 -4.450 3.253; H -2.948 -4.477 3.112; H -1.783 -3.505 3.469; O -3.821 -0.500 -4.735; H -4.127 0.106 -4.009; H -3.116 -0.019 -5.195; O -1.181 -1.840 3.416; H -1.005 -1.991 2.453; H -1.993 -1.278 3.431; O 0.750 -0.958 -3.953; H 0.065 -0.978 -3.245; H 1.566 -0.616 -3.527; O -3.417 -0.241 3.216; H -3.161 0.074 2.315; H -3.394 0.550 3.775; O 5.016 -1.940 -3.839; H 5.799 -2.042 -3.278; H 4.580 -2.833 -3.841; O 2.997 -1.246 2.079; H 3.838 -0.767 2.133; H 2.808 -1.336 1.114; O 3.710 -4.324 -3.816; H 3.793 -4.819 -4.644; H 2.743 -4.104 -3.739; O 1.102 -3.644 -3.555; H 0.870 -3.705 -2.598; H 1.043 -2.675 -3.754; O -4.633 0.816 -2.499; H -4.239 0.106 -1.934; H -4.125 1.615 -2.289; O 3.170 -0.314 -2.734; H 3.892 -0.867 -3.139; H 3.530 0.581 -2.645; O -1.202 -3.931 -5.154; H -1.827 -3.458 -4.572; H -0.377 -3.946 -4.621"}], "run_times": ["a search by a learned potential (OrbMol-v2, with a cheap continuum), with single points and forces by B3LYP-D4 in C-PCM water in PySCF, 2 runs (36 to 37 atoms): 1,101 to 2,381 s each on 16 vCPUs (AMD EPYC, Intel Xeon).", "relaxation of the likeliest forms by B3LYP-D4 in C-PCM water, in PySCF, 2 runs (36 to 37 atoms): 1,863 to 2,077 s each on 16 vCPUs (AMD EPYC).", "a search by a learned potential (OrbMol-v2, with a cheap continuum), with single points by B3LYP-D4 in C-PCM water in PySCF (3 atoms): 18 s on 8 vCPUs (AMD EPYC).", "relaxation of the likeliest forms by B3LYP-D4 in C-PCM water, in PySCF (3 atoms): 17 s on 4 vCPUs (AMD EPYC).", "vibrations by B3LYP-D4 in C-PCM water, in PySCF (3 atoms): 5 s on 4 vCPUs (AMD EPYC).", "def2-TZVPD single points in PySCF, in four functionals in SMD water, and in ωB97M-V also in C-PCM and a vacuum, 2 runs (3 to 21 atoms): 11 to 913 s each on 4 vCPUs (AMD EPYC).", "def2-TZVPD single points in PySCF, in four functionals in SMD water, and in ωB97M-V also in C-PCM and a vacuum, 7 runs (22 to 33 atoms): 621 to 1,747 s each on 8 vCPUs (AMD EPYC, Intel Xeon).", "vibrations by B3LYP-D4 in C-PCM water, in PySCF, 5 runs (21 to 27 atoms): 766 to 1,805 s each on 16 vCPUs (AMD EPYC).", "vibrations by B3LYP-D4 in C-PCM water, in PySCF (31 atoms): 1,459 s on 32 vCPUs (Intel Xeon).", "a search for forms with more bound waters by a learned potential (OrbMol-v2, with a cheap continuum), with single points by B3LYP-D4 in C-PCM water in PySCF (34 atoms): 167 s on 16 vCPUs (AMD EPYC).", "a search of outer waters by a learned potential (OrbMol-v2, with a cheap continuum), 6 runs (60 to 70 atoms): 847 to 1,661 s each on 32 vCPUs (AMD EPYC, Intel Xeon).", "relaxation with outer waters by B3LYP-D4 in C-PCM water, in PySCF, 6 runs (60 to 70 atoms): 1,047 to 3,201 s each on 32 vCPUs (AMD EPYC, Intel Xeon).", "def2-TZVPD single points in PySCF, in three functionals in SMD water, 3 runs (66 to 70 atoms): 1,097 to 1,413 s each on 60 vCPUs (AMD EPYC, Intel Xeon).", "def2-TZVPD single points in PySCF, in three functionals in SMD water, 3 runs (60 to 63 atoms): 1,118 to 1,321 s each on 32 vCPUs (AMD EPYC, Intel Xeon).", "vibrations with outer waters by B3LYP-D4 in C-PCM water, in PySCF, 9 runs (63 to 67 atoms): 2,643 to 8,897 s each on 32 vCPUs (AMD EPYC, Intel Xeon).", "a search for forms with more bound waters by a learned potential (OrbMol-v2, with a cheap continuum), with single points by B3LYP-D4 in C-PCM water in PySCF (33 atoms): 218 s on 8 vCPUs (AMD EPYC)."]}